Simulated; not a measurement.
{"formula": "CsH2PO4", "space_group": "P2_1/m", "property": "the elastic constants, and the bulk, shear and Young's moduli, in a hybrid", "method": {"name": "small strains in a hybrid, starting from the crystal as relaxed in r²SCANh", "program": "dft", "run_in": "r²SCANh", "as_run": ["The DFT code strained the relaxed crystal in r²SCANh. Its stresses are corrected for a coarse k-mesh by runs of r²SCAN."], "by_quantity": ["bulk modulus: r²SCANh, Hill's mean"], "in_general": "The crystal is strained slightly along each independent direction, in the hybrid that relaxed it and its own magnetic order. Each cell's atoms are relaxed on a coarse k-mesh, and r²SCAN's change of stress on a fine one corrects for that, except in a magnetic or correlated insulator, or where a strain nearly closes r²SCAN's gap. The moduli are Hill's means at 0 K. The DFT code relaxes the crystal and each strained cell's atoms, and gives the stresses. Our own scripts combine them and fit the constants.", "caveats": ["In the real crystal, the H of each of the shortest hydrogen bonds lies in one of two places at random. Here it lies midway between them."]}, "notes": ["The DFT code strained the relaxed crystal in r²SCANh. Its stresses are corrected for a coarse k-mesh by runs of r²SCAN."], "caution": "Some of these results are doubtful; see the notes after them.", "structure": {"cell": {"a": 4.908, "b": 6.292, "c": 7.892, "beta": 108.35}, "sites": [["Cs", "2e", 0.4709, 0.25, 0.7345], ["H", "2a", 0, 0, 0], ["H", "2e", 0.6782, 0.25, 0.3509], ["P", "2e", 0.0297, 0.25, 0.2329], ["O", "2e", 0.3488, 0.25, 0.3192], ["O", "2e", 0.8923, 0.25, 0.3885], ["O", "4f", 0.083, 0.5492, 0.8787]], "relaxed_in": "r²SCANh", "starting_structure": "a calculated one from the Materials Project"}, "values": {"bulk_modulus_in_GPa": 24, "shear_modulus_in_GPa": 11, "Young's_modulus_in_GPa": 28}, "notes_on_the_results": {"notes": ["Elastic constants in GPa (atoms relaxed under strains of about 1%, x along a and y in the plane of a and b): C₁₁ = 83.2, C₁₂ = 12.7, C₁₃ = 9.9, C₂₂ = 36.0, C₂₃ = 15.8, C₃₃ = 37.2, C₄₄ = 10.7, C₅₅ = 5.4, C₆₆ = 8.8, C₁₅ = 4.1, C₂₅ = 0.3, C₃₅ = 4.2, C₄₆ = −2.2.", "A polycrystal, by Hill's mean: bulk modulus 24.1 GPa, shear modulus 10.8 GPa, Young's modulus 28.1 GPa, Poisson's ratio 0.31. The crystal is so anisotropic that the mean is only a rough guide, since Reuss's and Voigt's bounds put the shear modulus between 8.7 and 12.8 GPa.", "Held at the hybrid's lattice and not its own, and with its atoms relaxed, r²SCAN gives a bulk modulus of 24.5 GPa and a shear modulus of 10.7 GPa."]}, "run_times": {"this_calculation": ["r²SCAN relaxation in a fixed cell for the elastic constants, 9 runs (16 atoms, 72 k-points): from 9 s to 35 s (both of those: 7 steps) on 16 vCPUs, summing to 3.0 min.", "r²SCANh relaxation in a fixed cell for the elastic constants, 8 runs (16 atoms, 16 k-points, 2 steps): 7 to 15 s each on 16 vCPUs (AMD EPYC), summing to 82 s.", "r²SCAN single point for the elastic constants, 16 runs (16 atoms): from 4 s (16 k-points) to 8 s (72 k-points) on 4 vCPUs (AMD EPYC), summing to 93 s.", "Together these used 76 vCPU-minutes."]}}